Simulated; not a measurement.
{"formula": "InS", "space_group": "R3m", "property": "orbital make-up of the electronic states", "method": {"name": "r²SCAN, with Löwdin's projections of the states", "program": "our DFT code", "known_error": "In our tests on 61 crystals, our DFT code and VASP agreed within 0.05 eV on a centre and 1 point on a share nine times in ten, but another choice of orbitals often changes a share by 10 to 60% of itself, and typically moves a centre by 0.1 eV, or by 0.3 for an early metal's d and 0.7 for a metal's p."}, "notes": ["Our DFT code projects the states on free atoms' orbitals, made orthogonal by Löwdin's method, and our own script averages over energy, so counts and shares are approximate.", "A shell's centre is the mean energy of the middle 80% of its filled states, over all its element's atoms, and its marks are the means around their 10% and 90% points. Its count includes its share of the bonds, so a formally empty shell has one too.", "Energies are from the valence-band top, and states are counted down to −17 eV. A shell may have gaps between its marks, so its centre is a mean and needn't be a level. Weight in a distant band can pull a mark far out, and the centre too.", "The shares of the highest filled and the lowest empty state are means over any states that are degenerate with them. Those within 0.3 eV can differ, since a flatter band nearby can outweigh that state.", "The rest of the states lies in shells that aren't named, such as most elements' outer s, or in no orbital, as between the atoms.", "These states are calculated without spin–orbit coupling, which would split In 5p."], "caution": "The crystal's structure or ground state is in some doubt; see the notes after the results.", "values": {"filled_shells": {"In 5s": {"electrons_per_atom": 1.3, "centre_eV": -4.2, "lower_mark_eV": -8.3, "upper_mark_eV": -0.8}, "In 5p": {"electrons_per_atom": 1.3, "centre_eV": null, "lower_mark_eV": null, "upper_mark_eV": -1.7}, "S 3p": {"electrons_per_atom": 4.6, "centre_eV": -2.94, "lower_mark_eV": -5.7, "upper_mark_eV": -1.1}}, "shares_within_0.3_eV_of_the_valence_band_top_percent": {"S 3p": 68, "In 5s": 25, "In 5p": 4, "the rest": 3}, "shares_within_0.3_eV_of_the_conduction_band_bottom_percent": {"In 5p": 61, "In 5s": 19, "S 3p": 13, "the rest": 7}, "shares_of_the_highest_filled_state_percent": {"S 3p": 70, "In 5s": 22, "In 5p": 4, "the rest": 4}, "shares_of_the_lowest_empty_state_percent": {"In 5p": 74, "In 5s": 16, "S 3p": 7, "the rest": 3}}, "structure": {"cell": {"a": 3.824, "c": 22.914}, "sites": [["In", "3a", 0, 0, 0], ["In", "3a", 0, 0, 0.1778], ["S", "3a", 0, 0, 0.3916], ["S", "3a", 0, 0, 0.5964]], "relaxed_in": "r²SCAN", "starting_structure": "a calculated one from the Alexandria database"}, "ground_state": {"method": "r²SCAN", "program": "our DFT code", "energy_above_hull_meV_per_atom": 98, "magnetic_order": "none"}, "notes_on_the_results": {"notes": ["Part of In 5p lies far down, among the s bands, which pull its lower mark down to −13.2 eV, and can pull its centre too, which comes out at −5.72 eV, so neither is given as a value.", "The remaining notes are on the crystal's structure and ground state.", "The crystal lies 98 meV per atom above another structure of this formula, one built by analogy with a form of InSe, in space group P6_3/mmc.", "Another structure of this formula, a measured one (COD 1540925) in space group Pnnm, lies 94 meV per atom below the crystal.", "At its size, the gap in r²SCAN is typically 20 to 40% too narrow, by our tests, and can be under half the real one."]}, "run_times": {"this_property": ["Our DFT code, r²SCAN single point with density of states (4 atoms, 9×9×9 k-mesh, 17×17×17 k-mesh for the density of states): 13 s on 16 vCPUs (AMD EPYC)."]}}